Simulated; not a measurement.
{"formula": "FeIr2Pt", "space_group": "C2/m", "property": "band gap", "method": {"name": "HSE06, without phonons or spin–orbit coupling", "program": "dft", "known_error": "In our tests HSE06 closed several narrow gaps, of up to 0.3 eV, and an optical one of 0.75 eV. A zero can also be false where the real crystal has a lower symmetry."}, "notes": ["The remaining notes are on the crystal's structure and ground state.", "r²SCAN puts the magnetic metals Cr, Fe and Co too low in energy beside many of their compounds, so one that has been made can seem unstable, most of all where that element is among its competing phases.", "r²SCAN can give a metal moments that are too large, or that the real one lacks, and can choose the wrong order."], "structure": {"cell": {"a": 8.987, "b": 2.719, "c": 4.69, "beta": 101.27}, "sites": [["Fe", "2a", 0, 0, 0], ["Ir", "4i", 0.2579, 0, 0.7588], ["Pt", "2d", 0, 0.5, 0.5]], "relaxed_in": "r²SCAN", "starting_structure": "a calculated one from the Alexandria database"}, "values": {"band_gap_eV": 0.0}, "ground_state": {"method": "r²SCAN", "program": "dft", "energy_above_hull_meV_per_atom": 73, "band_gap_eV": 0.0, "band_gap_with_spin_orbit_eV": 0.0, "magnetic_order": "antiferromagnetic"}, "run_times": {"this_property": ["HSE06 single point with band energies (16 atoms, 72 k-points, bands at 11 k-points, spin-polarised): 2.1 min on 16 vCPUs (Intel Xeon).", "HSE06 single point (16 atoms, 72 k-points, spin-polarised): 79 s on 16 vCPUs (Intel Xeon).", "Together these used 55 vCPU-minutes."]}}